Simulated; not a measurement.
{"material": "amorphous Al₅₄Mg₃₇Si₉ oxide", "family": "silicate glasses and oxynitrides", "design": {"base": "Al", "second": "Mg", "second_percent": 37, "third": "Si", "third_percent": 9, "fourth": null, "fourth_percent": 0, "nitrogen": 0}, "nominal_atomic_percent": {"Al": 22.88, "Mg": 15.68, "O": 57.63, "Si": 3.81}, "method": "One cell of this glass, which learned potentials quenched from the melt and DFT then relaxed. One cell's values scatter about the glass's. Springs kept the hot anions from pairing. So fast a quench leaves more disorder than a real glass has, and the composition may really crystallise or unmix. VASP then calculated the cells in r²SCAN+rVV10 at one k-point, without spin. A cell counts as relaxed if no force is over 0.15 eV/Å. A learned potential proposes how the ions follow a strain or a field, and directions in which it slides are pinned. That can leave one cell's modulus a fifth too high. The moduli are Voigt's averages, an upper bound. Neighbours are counted within 1.32 times the cation's usual distance to its three nearest anions, and their means are over the cations. The mean bond length averages each kind of bond's median. The formation energy is from the elements' crystals and molecules, whose runs had their own cutoff and k-meshes, with no correction. The electrons' responses are plain r²SCAN's. The spectrum is of independent electrons on a finer mesh, with the empty bands raised by HSE06's shift. Tauc's line is fitted where α is 30,000 to 200,000 per cm, and no gap is given where it ends well below the cells' lowest transitions. The index is at 633 nm, from ε∞ in a finite field, with that spectrum's dispersion.", "check_against_measurements": {"summary": "Against measurements on dense films and bulk glasses of oxides and oxynitrides, this method's mean error, and its root-mean-square error in a change, were: density 1% low and 5% (45 cases); Young's modulus 18% low and 21% (29 cases); index 1% high and 3% (34 cases); dielectric constant κ 3% low and 37% (76 cases); Tauc gap 13% low and 23% (31 cases, and 1 with no value). Over amorphous materials of all sorts, they were 1% high and 2% for 50 bond lengths, and 1% high and 13% for 53 coordination numbers. No formation energy or thermal conductivity was compared.", "properties": {"density": {"bar": "met", "least_change_taken_as_resolved": "12%"}, "Young's modulus": {"bar": "missed, with an error in a change of 21% (23% among films), against a bar of 11% and 64% for predicting no change", "least_change_taken_as_resolved": "26%"}, "refractive index": {"bar": "missed, with an error in a change of 4.1% among films, against a bar of 3.5% and 19% for predicting no change", "least_change_taken_as_resolved": "7%"}, "dielectric constant κ": {"bar": "missed, with an error in a change of 37% (45% among films), against a bar of 15% and 90% for predicting no change", "least_change_taken_as_resolved": "45%"}, "Tauc gap": {"bar": "missed, with an error in a change of 23%, against a bar of 9% and 39% for predicting no change", "least_change_taken_as_resolved": "26%"}, "mean bond length": {"bar": "missed, with an error in a change of 2.7% among films, against a bar of 2% and 22% for predicting no change", "least_change_taken_as_resolved": "4%"}, "mean coordination number": {"bar": "missed, with an error in a change of 13% (15% among films), against a bar of 10% and 69% for predicting no change", "least_change_taken_as_resolved": "17%"}}}, "atoms_in_the_cell": {"Al": 22, "Mg": 15, "O": 56, "Si": 4}, "density_g_per_cm3": 2.96, "youngs_modulus_gpa": 134.492, "mean_coordination": 4.537, "mean_bond_length_angstrom": 1.875, "formation_energy_ev_per_atom": -3.112, "bulk_modulus_gpa": 101.476, "shear_modulus_gpa": 52.573, "failures": [], "structure_from_the_learned_potential": {"cubic_cell_side_angstrom": 10.345, "positions_angstrom": {"Al": [[5.685, 6.941, 9.263], [1.87, 1.48, 7.832], [9.398, 3.998, 0.613], [4.253, 3.339, 2.51], [1.585, 6.431, 5.691], [9.942, 2.973, 5.773], [5.034, 6.388, 2.037], [2.113, 3.704, 0.343], [7.552, 5.098, 3.455], [4.34, 1.055, 5.847], [8.391, 8.285, 8.174], [8.414, 6.437, 0.919], [6.774, 1.81, 3.462], [2.053, 6.737, 2.823], [1.231, 6.331, 0.221], [1.519, 9.28, 1.905], [8.223, 5.076, 8.693], [9.422, 8.853, 5.397], [1.927, 9.299, 5.144], [10.069, 1.0, 3.79], [5.565, 0.976, 8.788], [6.708, 8.079, 3.872]], "Mg": [[3.072, 6.277, 8.29], [6.792, 10.156, 5.972], [6.804, 3.215, 5.82], [0.901, 4.12, 8.089], [4.215, 0.929, 1.253], [4.355, 8.606, 6.627], [8.558, 9.614, 2.336], [6.206, 3.758, 0.435], [3.211, 3.781, 5.792], [0.809, 1.337, 0.505], [3.675, 8.774, 10.172], [6.478, 8.981, 0.712], [1.429, 3.939, 3.12], [4.118, 8.974, 3.376], [9.026, 2.021, 8.048]], "O": [[8.533, 6.472, 7.596], [0.277, 2.624, 4.207], [7.213, 5.625, 10.059], [1.756, 8.514, 3.597], [8.071, 5.741, 5.011], [8.574, 5.017, 2.02], [0.293, 10.128, 5.105], [3.155, 2.634, 1.297], [7.31, 1.219, 8.87], [9.899, 8.632, 8.885], [1.681, 10.055, 7.893], [9.425, 3.854, 9.036], [8.156, 8.03, 1.31], [9.597, 1.179, 9.764], [4.368, 7.796, 8.385], [1.446, 9.857, 0.084], [5.193, 0.246, 7.218], [7.026, 3.522, 3.902], [10.013, 4.677, 6.362], [2.463, 7.896, 6.111], [4.938, 10.339, 10.062], [5.488, 2.044, 2.264], [0.518, 3.224, 1.203], [3.06, 1.957, 6.618], [3.245, 9.704, 1.78], [8.368, 9.266, 6.721], [1.385, 5.727, 4.121], [6.954, 8.17, 9.085], [3.495, 10.088, 5.035], [3.78, 7.017, 3.025], [5.228, 2.783, 9.106], [1.9, 7.632, 9.309], [1.892, 2.395, 9.347], [5.891, 1.385, 5.006], [2.047, 5.258, 1.587], [0.267, 0.208, 2.298], [5.959, 9.148, 2.702], [5.068, 4.671, 1.684], [9.85, 5.844, 0.067], [4.91, 5.354, 8.715], [8.407, 8.56, 4.05], [7.556, 0.26, 0.992], [7.072, 4.143, 7.752], [3.277, 3.521, 3.909], [6.478, 6.46, 3.1], [5.079, 7.369, 0.551], [5.841, 8.487, 5.347], [1.956, 5.043, 9.483], [7.939, 2.845, 0.611], [8.32, 0.942, 3.558], [1.164, 7.578, 1.482], [8.432, 2.252, 6.19], [0.496, 2.348, 7.144], [10.21, 7.244, 5.838], [5.005, 3.733, 6.513], [2.249, 5.214, 6.788]], "Si": [[8.103, 1.312, 10.321], [1.068, 9.064, 9.061], [9.143, 6.012, 6.121], [5.461, 4.006, 8.023]]}}, "structure_relaxed_by_dft": {"cubic_cell_side_angstrom": 10.332, "positions_angstrom": {"Al": [[5.658, 6.935, 9.257], [1.872, 1.478, 7.814], [9.392, 3.984, 0.615], [4.242, 3.333, 2.504], [1.577, 6.428, 5.673], [9.923, 2.967, 5.765], [5.023, 6.379, 2.039], [2.119, 3.699, 0.336], [7.545, 5.101, 3.457], [4.336, 1.065, 5.834], [8.371, 8.276, 8.173], [8.397, 6.422, 0.917], [6.773, 1.814, 3.451], [2.046, 6.726, 2.817], [1.225, 6.323, 0.213], [1.524, 9.268, 1.91], [8.217, 5.066, 8.689], [9.41, 8.846, 5.395], [1.921, 9.289, 5.14], [10.059, 1.004, 3.777], [5.564, 0.98, 8.778], [6.698, 8.07, 3.867]], "Mg": [[3.056, 6.278, 8.264], [6.786, 10.146, 5.954], [6.798, 3.214, 5.813], [0.898, 4.104, 8.081], [4.225, 0.92, 1.262], [4.353, 8.608, 6.632], [8.546, 9.597, 2.332], [6.204, 3.724, 0.474], [3.203, 3.782, 5.781], [0.838, 1.332, 0.505], [3.662, 8.776, 10.166], [6.465, 8.966, 0.714], [1.417, 3.932, 3.106], [4.116, 8.958, 3.389], [9.026, 1.995, 8.033]], "O": [[8.534, 6.469, 7.604], [0.274, 2.626, 4.2], [7.2, 5.603, 10.057], [1.749, 8.497, 3.597], [8.046, 5.757, 5.013], [8.569, 5.005, 2.025], [0.292, 10.118, 5.093], [3.156, 2.621, 1.288], [7.31, 1.207, 8.856], [9.869, 8.647, 8.891], [1.675, 10.042, 7.876], [9.416, 3.838, 9.029], [8.137, 8.013, 1.319], [9.608, 1.169, 9.753], [4.342, 7.804, 8.389], [1.481, 9.837, 0.082], [5.192, 0.262, 7.205], [7.017, 3.525, 3.897], [9.988, 4.666, 6.358], [2.463, 7.883, 6.104], [4.936, 10.327, 10.052], [5.5, 2.06, 2.238], [0.528, 3.215, 1.202], [3.057, 1.961, 6.608], [3.248, 9.698, 1.797], [8.35, 9.25, 6.718], [1.367, 5.716, 4.107], [6.932, 8.153, 9.084], [3.482, 10.085, 5.029], [3.773, 7.001, 3.036], [5.239, 2.784, 9.101], [1.867, 7.606, 9.276], [1.894, 2.394, 9.327], [5.879, 1.382, 4.979], [2.049, 5.252, 1.578], [0.283, 0.213, 2.29], [5.949, 9.142, 2.698], [5.046, 4.668, 1.68], [9.834, 5.831, 0.066], [4.895, 5.362, 8.685], [8.392, 8.56, 4.049], [7.55, 0.246, 0.985], [7.068, 4.154, 7.726], [3.257, 3.5, 3.899], [6.467, 6.453, 3.092], [5.058, 7.36, 0.558], [5.825, 8.48, 5.339], [1.953, 5.037, 9.462], [7.945, 2.829, 0.616], [8.315, 0.945, 3.536], [1.177, 7.572, 1.47], [8.415, 2.232, 6.18], [0.498, 2.345, 7.13], [10.198, 7.238, 5.832], [4.995, 3.713, 6.503], [2.235, 5.207, 6.771]], "Si": [[8.11, 1.299, 10.307], [1.061, 9.053, 9.048], [9.127, 6.008, 6.123], [5.46, 4.007, 8.011]]}}, "run_times": ["melt and quench on the learned potential PET-MAD-S 1.6 (with VASP's single points, to correct its pressure), 6 runs (97 to 104 atoms): 5,774 to 6,982 s each on 4 vCPUs (AMD EPYC).", "r²SCAN+rVV10 relaxation in VASP, 6 runs (97 to 104 atoms): 196 to 330 s each on 16 vCPUs (AMD EPYC, Intel Xeon).", "r²SCAN response to a field in VASP, 4 runs (97 to 104 atoms): 610 to 897 s each on 16 vCPUs (AMD EPYC).", "r²SCAN+rVV10 force constants in VASP, 4 runs (97 to 104 atoms): 499 to 748 s each on 16 vCPUs (AMD EPYC).", "r²SCAN+rVV10 elastic constants in VASP, with no result: 762 s on 16 vCPUs (Intel Xeon).", "HSE06 levels in VASP, 4 runs (97 to 104 atoms): 96 to 160 s each on 16 vCPUs (AMD EPYC, Intel Xeon).", "r²SCAN optical spectrum in VASP, 4 runs (97 to 104 atoms): 314 to 475 s each on 16 vCPUs (AMD EPYC, Intel Xeon).", "r²SCAN+rVV10 elastic constants in VASP, 5 runs (97 to 104 atoms): 569 to 1,123 s each on 16 vCPUs (AMD EPYC, Intel Xeon)."]}